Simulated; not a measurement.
{"formula": "Ge2SeS", "space_group": "Pmc2_1", "property": "point defect", "of": {"defect": "F on Se's site"}, "method": {"name": "DD-RSH-CAM supercell at one k-point, with the atoms held where r²SCAN+rVV10 left them after a search in PBEsol, and corrected for its size", "program": "VASP 6.6.1, with our DFT code for the band gap and the permittivities, our DFT code for the step to the valence-band top, and pydefect 0.10.1 for the correction", "known_error": "Seventeen donors' levels were 0.19 eV from measured ones on average, but the six deeper than 0.1 eV were 0.4 off and the worst 1.7. Any check of this hybrid's levels against measurement, here or in the notes, used r²SCAN's step from the supercell's highest filled level to the valence-band top. None was repeated with the hybrid's own step, which is used here. That step is calculated in our DFT code, and is taken to be the same in VASP."}, "notes": ["Charges from +1 to −1 were calculated, in a supercell of 48 atoms whose images lie 9.7 Å apart. There, at one mean-value k-point, away from Γ, VASP relaxed nine defect structures with PBEsol, and then, with r²SCAN+rVV10, the best at each charge that the defect held. A relaxation stops, often at its first step in the second functional, once it is predicted to gain under 4 meV more in the first or 8 meV in the second, and that gain is counted. One that runs out of steps may have up to 50 meV left. The size correction (after Kumagai and Oba) uses a static permittivity of 17 to 22 by axis.", "Only the nearest neighbours are listed, so longer bonds may be left out.", "The remaining notes are on the crystal's structure and ground state.", "The gap in r²SCAN+rVV10 is typically 20 to 30% too narrow, by our tests."], "values": {"host_band_gap_eV": 1.51, "stable_charges": [1, -1], "transition_levels": [{"charges": "+1/-1", "above_valence_band_eV": 1.07, "below_conduction_band_eV": 0.44}]}, "structure": {"cell": {"a": 3.703, "b": 4.499, "c": 10.748}, "sites": [["Ge", "2a", 0, 0.1086, 0], ["Ge", "2b", 0.5, 0.3558, 0.2485], ["Se", "2a", 0, 0.2617, 0.7685], ["S", "2b", 0.5, 0.2392, 0.4682]], "relaxed_in": "r²SCAN+rVV10", "starting_structure": "a calculated one from the Materials Project"}, "ground_state": {"method": "r²SCAN+rVV10", "program": "our DFT code", "energy_above_hull_meV_per_atom": 31, "magnetic_order": "none"}, "notes_on_the_results": {"notes": ["VASP then ran DD-RSH-CAM on three of the defect's structures and on the perfect cell, with the atoms held. Those are the states that were stable in r²SCAN or might become so, and the hybrid hasn't tested any other charge. The valence-band top is the perfect cell's highest level, moved by DD-RSH-CAM's own step from its k-point to the true top, and the gap of 1.5 eV is DD-RSH-CAM's by our DFT code. The step from the perfect cell's highest filled level to the valence-band top is 0.29 eV, by two DD-RSH-CAM runs in our DFT code on r²SCAN+rVV10's structures: the perfect supercell at its one k-point, and the crystal's own cell on a k-mesh. Having only one k-point shifts that level, usually downwards through the exact exchange, and counting the step from it cancels that error. DD-RSH-CAM's share of exact exchange falls from 100% at short range to 8% at long range, which is the inverse of the crystal's electronic permittivity, and is half way between at 0.4 Å.", "As the Fermi level rises through the gap, the defect's charge goes from +1 to −1. (+1/−1) lies 1.07 eV above the valence-band top and 0.44 eV below the conduction-band bottom. It takes more than one electron at once (negative U), and there the charge 0 lies 0.16 eV higher.", "Counting from the valence-band top, the study from r²SCAN+rVV10's energies, in HSE06's gap of 1.6 eV, has (+1/−1) at 0.99 eV. That puts (+1/−1) 0.57 eV below HSE06's conduction-band bottom.", "At a charge of +1, it has 2 Ge at 2.03 to 2.08 Å, where Se had 3 Ge at 2.54 to 2.58 Å (of which 1 Ge is now 3.56 Å away), and lies 0.8 Å off the site. At a charge of −1, it has 1 Ge at 1.92 Å, where Se had 3 Ge at 2.54 to 2.58 Å (of which 2 Ge are now 3.20 to 3.35 Å away), and lies 1.1 Å off the site."]}, "run_times": {"this_property": ["Our DFT code, r²SCAN DFPT permittivity and Born charges with their ground state (8 atoms, 120 k-points, 360-point k-mesh for the density and further k-points of its own for the field's response): 6.0 min on 4 vCPUs (Intel Xeon Platinum 8488C).", "Our DFT code, RPA@r²SCAN dielectric matrix at one q-point with its ground state (8 atoms, 4 k-points, 747 empty bands, 150 eV screening cutoff): 17 s on 16 vCPUs (AMD EPYC).", "Our DFT code, DD-RSH-CAM single point (8 atoms, 96 k-points): 99 s on 16 vCPUs (AMD EPYC).", "Our DFT code, DD-RSH-CAM's screened stand-in single point with band energies (8 atoms, 96 k-points, bands at 4 k-points): 2.3 min on 16 vCPUs (AMD EPYC).", "Our DFT code, r²SCAN single point, 2 runs (8 atoms): 10 s (60 k-points) and 10 s (210 k-points) on 4 vCPUs (Intel Xeon 6975P-C).", "Our DFT code, r²SCAN single point with band energies, 5 runs (8 atoms): from 6 s (60 k-points, bands at 10 k-points) to 17 s (60 k-points, bands at 84 k-points) on 4 vCPUs, summing to 50 s.", "Our DFT code, HSE06 single point with band energies (8 atoms, 96 k-points, bands at 4 k-points): 69 s on 16 vCPUs (AMD EPYC).", "Our DFT code, r²SCAN DFPT Γ-point phonons, permittivity and Born charges with their ground state (8 atoms, 120 k-points, 360-point k-mesh for the density and further k-points of its own for the field's response): 1.8 min on 16 vCPUs (AMD EPYC).", "pydefect, finite-size charge corrections, 10 runs: 2 to 4 s each on 4 vCPUs (AMD EPYC), summing to 24 s.", "Our DFT code, DD-RSH-CAM single point of the perfect supercell for the step to the valence-band top (48 atoms, 1 k-point): 61 s on 16 vCPUs (Intel Xeon).", "Our DFT code, DD-RSH-CAM single point with band edges for the step to the valence-band top (8 atoms, 126 k-points): 87 s on 16 vCPUs (Intel Xeon).", "Its runs, timed or not, include those on the perfect crystal, and the semilocal search for the defect's structures."]}}